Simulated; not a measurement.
{"formula": "(NH4)2SnCl6", "space_group": "Fm-3m", "property": "spin–orbit splittings at the band edges", "method": {"name": "r²SCAN with spin–orbit coupling", "program": "dft", "known_error": "In our tests on 11 semiconductors with no atom heavier than tellurium, r²SCAN's split-off energies were typically 5% under the measured ones (in Carrier and Wei, arXiv:cond-mat/0403409), while its gaps are usually too narrow, and its spin splittings have had only one test against measurement (Sakano et al., arXiv:1205.3005)."}, "notes": ["The bands, and so the gap, were made self-consistent with spin–orbit coupling, with no atom moved.", "The crystal has an inversion, which with time reversal keeps every level twofold, so no band's spins are split.", "The remaining notes are on the crystal's structure and ground state.", "In a crystal of molecules, the gap in r²SCAN+rVV10 was typically 35 to 45% narrower than by G₀W₀ in our tests."], "caution": "The crystal's structure or ground state is in some doubt; see the notes after the results.", "values": {"r²SCAN_gap_without_the_coupling_eV": 2.81, "r²SCAN_gap_with_the_coupling_eV": 2.79, "valence_top_at": "Γ", "conduction_bottom_at": "Γ", "valence_split_off_energy_eV": 0.069, "valence_spin_splitting_meV": 0, "valence_spin_splitting_coefficient_α_eV_Å": 0, "conduction_spin_splitting_meV": 0, "conduction_spin_splitting_coefficient_α_eV_Å": 0}, "structure": {"cell": {"a": 9.921}, "sites": [["N", "8c", 0.25, 0.25, 0.25], ["H", "32f", 0.3097, 0.3097, 0.3097], ["Sn", "4a", 0, 0, 0], ["Cl", "24e", 0.2462, 0, 0]], "relaxed_in": "r²SCAN+rVV10", "starting_structure": "a measured one from the Crystallography Open Database"}, "ground_state": {"method": "r²SCAN+rVV10", "program": "dft", "energy_above_hull_meV_per_atom": 0, "magnetic_order": "none"}, "notes_on_the_results": {"notes": ["Without the coupling, the valence edge at Γ is a threefold level. With it, the edge there is fourfold, counting spins, and a twofold level lies 69 meV lower, which is the split-off energy.", "Without the coupling, the conduction edge isn't a threefold level that lies clear of the other bands, so it gets no split-off energy.", "The remaining notes are on the crystal's structure and ground state.", "Learned potentials relaxed some other structures of this formula and put them higher, and DFT didn't calculate them, so one may still be lower."]}, "run_times": {"this_property": ["r²SCAN single point, 2 runs (17 atoms): 7 s (4×4×4 k-mesh) and 9 s (6×6×6 k-mesh) on 4 vCPUs (AMD EPYC).", "r²SCAN single point with band energies, 2 runs (17 atoms, 4×4×4 k-mesh): 7 s (bands at 2 k-points) and 8 s (bands at 20 k-points) on 4 vCPUs (AMD EPYC).", "r²SCAN+SOC single point with band energies (17 atoms, 4×4×4 k-mesh, with a search for the band edges over many further k-points): 6 s on 16 vCPUs (AMD EPYC).", "Together these used 3.7 vCPU-minutes."]}}